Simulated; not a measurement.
{"formula": "AlNb(PO4)2(SO4)", "space_group": "Cc", "property": "band gap under pressure", "method": {"name": "r²SCAN, from cells of slightly less and more volume with the shape and atoms relaxed, at 0 K", "program": "dft", "known_error": "In our tests of r²SCAN on nine mostly stiff crystals without moments, the gap's dE/d ln V was on average 1.0 eV from the measured one and its dE/dP 7 meV per GPa, though a soft crystal's error per GPa can be many times that."}, "notes": ["The remaining notes are on the crystal's structure and ground state.", "In a wide-gap oxide of Ti, V, Nb, Ta, Mo or W, the gap in r²SCAN is typically 0 to 15% below the measured edge of absorption, by our tests."], "caution": "Some of these results are doubtful; see the notes after them.", "values": {"gap_slope_with_pressure_meV_per_GPa": null, "gap_slope_with_log_volume_eV": null, "least_direct_gap_slope_with_log_volume_eV": null, "hydrostatic_bulk_modulus_GPa": null}, "structure": {"cell": {"a": 14.722, "b": 8.479, "c": 8.765, "beta": 124.47}, "sites": [["Al", "4a", -0.0026, 0.2478, -0.002], ["Nb", "4a", 0.2176, 0.2592, 0.6487], ["P", "4a", 0.0933, 0.4697, 0.8117], ["P", "4a", 0.4683, 0.4089, 0.8061], ["S", "4a", 0.2544, 0.1172, 0.3186], ["O", "4a", 0.03, 0.3687, 0.8588], ["O", "4a", 0.0249, 0.424, 0.1487], ["O", "4a", 0.0722, 0.1715, 0.4751], ["O", "4a", 0.1521, 0.1809, 0.1623], ["O", "4a", 0.1691, 0.3624, 0.7813], ["O", "4a", 0.1816, 0.4327, 0.4846], ["O", "4a", 0.2637, 0.1347, 0.4945], ["O", "4a", 0.2588, 0.0573, 0.7973], ["O", "4a", 0.3463, 0.1906, 0.3277], ["O", "4a", 0.3689, 0.3286, 0.7967], ["O", "4a", 0.4701, 0.4187, 0.3423], ["O", "4a", 0.4607, 0.3735, 0.6314]], "relaxed_in": "r²SCAN", "starting_structure": "a calculated one from the Materials Project"}, "ground_state": {"method": "r²SCAN", "program": "dft", "energy_above_hull_meV_per_atom": 20, "band_gap_eV": 3.26, "magnetic_order": "none"}, "notes_on_the_results": {"notes": ["Under pressure the structure rearranges, with atoms moving by up to 0.13 Å, so the numbers that follow may be far off, and don't count as results. With 2% less and more volume (steps of 0.02 in ln V), and the shape and atoms relaxed, the pressure changes by +1.28 and −1.47 GPa, which is a bulk modulus of 68.9 GPa. Each 1% of volume changes a by 0.08%, b by 0.03% and c by 0.51%, and the angles too. The r²SCAN gap changes by +19 meV when squeezed and by −30 meV when stretched. Those make no single slope. The squeezed side alone gives a dE/d ln V of −0.97 eV and the stretched side −1.48, and neither counts as a result. The least direct gap changes by +24 meV when squeezed and by −34 meV when stretched. Those make no single slope. The squeezed side alone gives a dE/d ln V of −1.21 eV and the stretched side −1.70, and neither counts as a result.", "Its elastic constants didn't settle whether the structure is mechanically stable, and these results are for it with its symmetry kept."]}, "run_times": {"this_property": ["r²SCAN relaxation in a fixed cell, 7 runs (34 atoms, 108 k-points): from 64 s (3 steps) to 1.9 min (7 steps) on 16 vCPUs (AMD EPYC), summing to 9.8 min.", "r²SCAN single point with band energies, 3 runs (34 atoms, 3×3×3 k-mesh, bands at 32 k-points): 18 to 20 s each on 16 vCPUs (AMD EPYC), summing to 57 s.", "Together these used 2.9 vCPU-hours."]}}